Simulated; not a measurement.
{"material": "amorphous Al₀.₉Pr₀.₁O₁.₅ on 4H-SiC", "family": "amorphous insulators on GaN and silicon carbide", "design": {"channel": "4H-SiC", "host": "Al", "guest": "Pr", "share": 0.1, "nitrogen": 0}, "what": "band alignment of amorphous Al₀.₉Pr₀.₁O₁.₅ on 4H-SiC(0001)", "method": "The line-up is the mean of 10 stacks in r²SCAN, and the insulator's edges are the median of 6 vibrating cells in dielectric-dependent PBE0. All were quenched with the learned potential PET-MAD. The channel's edges are HSE06's, with spin–orbit coupling. The code is our DFT code, but for the channel's lattice and spin–orbit shift and the permittivity, which are VASP's. The interfaces are abrupt, with no interlayer. A stack has a gap if r²SCAN gives it over 0.3 eV at its one k-point. The others are averaged in, and the barriers are unsound if they are the majority. VASP is version 6.6.1, in our patched build r9 for the channel, and our patched build r10 for the permittivity. Stacks and cells of the glass are tested by their structures, with limits of our own, and those that fail are left out of the means. A stack fails if no chain of bonds leads through its insulator, if it holds a molecule of N₂, or if it partly crystallised. A cell of the glass fails for either of the last two reasons, and also counts as partly crystallised if neighbouring cations' bond-order vectors q₆ overlap by over 0.5 on average. One with a bond between two anions is also run in r²SCAN on 2×2×2 k-points, and fails unless it has a gap of at least 0.5 eV there. Any that fail several tests are counted under only one. The method's own check against measurements was made without these tests. PET-MAD gives forces in two ways, as the gradient of its energy and by a quicker direct prediction, which needn't agree with it. The glass alone was quenched with the gradient. The stacks, and the glasses in the method's own check against measurements, were quenched with the direct forces. On average, the middles of the stacks' films are 86% as dense as the glass. The optical permittivity is from r²SCAN in VASP.", "check_against_measurements": {"summary": "Barriers for holes were compared with 18 photoemission values from three groups, mostly of simple oxides on GaN. A change of insulator within one group's values was 0.63 eV off, against 1.03 eV for predicting no change, but among the metal oxides alone it was hardly better than predicting no change. Barriers for electrons failed the same check (1.6 eV off, no better than no change), and oxynitrides, the interface's own dipole and the other properties are unchecked.", "properties": {"barrier for holes": {"bar": "missed, with an error in a change of 0.63 eV, where 0.5 was allowed and predicting no change gives 1.03", "least_change_taken_as_resolved": "0.65 eV"}}, "failed": {"barrier for electrons": "an error in a change of 1.63 eV, against a bar of 0.50 and 1.60 for predicting no change"}}, "known_limit": "Against 12 measured cases on GaN and SiC, ten of this method's conduction edges were within about 0.8 eV, as often high as low. MgO's was about 3 eV too low, and that of an oxide of Al and Ti 1.5 eV too high. So a change in the barrier for electrons between insulators was no better than predicting none. Where our DFT code holds a lanthanide's 4f shell in the core, it uses pslibrary's PAW files with an added f projector. That projector was set by agreement with VASP, so a repeat in VASP isn't wholly independent.", "caveats": ["The learned potential treated Pr as La. DFT has Pr with its 4f shell in the core, so the edges leave out any 4f levels.", "By our own rule, a cell is partly crystallised if its cations' strongest Bragg peak is over half a perfect crystal's. Glassy ones have 0.15 to 0.4 of it, and some lie between.", "The hybrid's gaps of these glasses can miss those of real films by about 2 eV either way. Silica's is 9.9 eV against a measured 8.9 (Afanas'ev and Stesmans, 2000), and MgO's barriers on GaN are 2.3 eV for holes and 0.1 for electrons, against a measured 1.2 and 2.8 (Supardan and colleagues, 2019)."], "against_photoemission": "This very pair wasn't compared. In the check's Al₂O₃ on 4H-SiC, the insulator's conduction edge over the channel's valence edge is 0.82 eV below one group's measured value, and the barrier for holes is 0.71 eV above one group's measured value. This design may miss by another amount.", "percent_of_stacks_with_a_gap": 100.0, "channel_gap_ev": 3.137, "values": {"electron_barrier_ev": 0.829, "hole_barrier_ev": 2.912, "insulator_gap_ev": 6.877, "density_g_cm3": 3.436, "optical_permittivity": 2.838}, "standard_errors_of_sampling": {"electron_barrier_ev": 0.076, "hole_barrier_ev": 0.133, "insulator_gap_ev": 0.119, "density_g_cm3": 0.051, "optical_permittivity": 0.033}, "tests_of_the_structures": {"stacks": {"calculated": 10, "passed": 10}, "cells_of_the_glass": {"calculated": 6, "passed": 6}}, "definitions": "The barrier for holes is the channel's valence edge less the insulator's, and that for electrons is the insulator's conduction edge less the channel's. By our own rule, the glass's valence edge passes over one filled level for every 20 anions, which in oxides usually puts it 0.2 to 0.7 eV under the highest, and with nitrogen can put it further. Its conduction edge passes over up to as many empty levels that are spread over fewer than ten atoms.", "run_times": ["r²SCAN and HSE06 on the channel's crystal in our DFT code (8 atoms): 8 s on 16 vCPUs (Intel Xeon).", "melt and quench of the insulator on the channel with PET-MAD, 10 runs (290 atoms): 682 to 1,990 s each on 16 vCPUs (AMD EPYC, Intel Xeon).", "r²SCAN relaxation of the stack in our DFT code, 10 runs (386 atoms): 260 to 548 s each on 16 vCPUs (Intel Xeon).", "melt, quench and vibrations of the glass with PET-MAD, on its energy's gradient, 6 runs (120 atoms): 4,096 to 5,014 s each on 4 vCPUs (AMD EPYC).", "r²SCAN relaxation of the glass in our DFT code, 6 runs (120 atoms): 87 to 189 s each on 16 vCPUs (AMD EPYC, Intel Xeon).", "levels of the glass in our DFT code, once with HSE06 and twice with dielectric-dependent PBE0, 6 runs (120 atoms): 158 to 333 s each on 16 vCPUs (AMD EPYC, Intel Xeon)."]}